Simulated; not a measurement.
{"formula": "W3MoSe8", "space_group": "P-6m2", "property": "point defect", "of": {"defect": "Se vacancy", "site": ["Se", "2h", "1/3", "2/3", 0.4369]}, "method": {"name": "r²SCAN+rVV10 supercell at one k-point, searched from several starting structures in PBEsol, corrected for its size, and set against HSE06's band edges", "program": "VASP 6.6.1, with our DFT code for the band edges and the permittivity, and pydefect 0.10.1 for the correction", "known_error": "Seven anion vacancies' levels were 0.6 eV from measured ones on average; formation energies were 0.5 eV off for Schottky and Frenkel pairs, nearly all in halides, and a like calculation of neutral oxygen vacancies was 0.8 eV off."}, "caution": "Some of these results are doubtful; see the notes after them.", "structure": {"cell": {"a": 3.301, "c": 26.271}, "sites": [["W", "1a", 0, 0, 0], ["W", "2h", "1/3", "2/3", 0.2502], ["Mo", "1b", 0, 0, 0.5], ["Se", "2g", 0, 0, 0.1869], ["Se", "2g", 0, 0, 0.3136], ["Se", "2h", "1/3", "2/3", 0.0634], ["Se", "2h", "1/3", "2/3", 0.4369]], "relaxed_in": "r²SCAN+rVV10", "starting_structure": "an ordered model of a disordered alloy, made by putting other elements into a structure from the Materials Project or the Crystallography Open Database and relaxing it with the learned potential PET-OMat"}, "values": {"host_band_gap_eV": 1.43, "stable_charges": [0, -1], "transition_levels": [{"charges": "0/-1", "above_valence_band_eV": 0.89, "below_conduction_band_eV": 0.54}], "formation_energy_with_fermi_level_at_valence_band_top_eV": {"0": 2.16, "-1": 3.04, "-2": 4.61}, "formation_energy_with_fermi_level_in_mid_gap_eV": 2.16, "growth_for_these_energies": {"favours_the_defect": "most", "chemical_potentials_from_elements_at_0_K_eV": {"Se": -0.92}, "in_equilibrium_with": ["elemental W", "solid W₂MoSe₆ from our own calculations"]}, "opposite_growth": {"chemical_potentials_from_elements_at_0_K_eV": {"Se": 0.0}, "in_equilibrium_with": ["elemental Se"], "adds_to_formation_energy_eV": 0.92}, "unpaired_electrons": {"0": 0, "-1": 1}, "capture_of_a_carrier": {"charge_before": -1, "captures": "hole", "zero_phonon_line_eV": 0.89, "relaxation_energy_eV": 0.07, "mean_phonon_energy_meV": null, "huang_rhys_factor": null, "classical_barrier_to_nonradiative_capture_eV": null, "emission_peak_if_radiative_eV": 0.82, "emission_width_at_300_K_eV": 0.14}}, "ground_state": {"method": "r²SCAN+rVV10", "program": "our DFT code", "energy_above_hull_meV_per_atom": 1, "magnetic_order": "none"}, "notes_on_the_results": {"notes": ["Charges from +2 to −2 were calculated, in a supercell of 108 atoms whose images lie 9.9 Å apart. There, at one mean-value k-point, away from Γ, VASP relaxed eleven defect structures with PBEsol, and then, with r²SCAN+rVV10, the best at each charge that the defect held. A relaxation stops, often at its first step in the second functional, once it is predicted to gain under 4 meV more in the first or 8 meV in the second, and that gain is counted. One that runs out of steps may have up to 50 meV left. The size correction (after Kumagai and Oba) uses a static permittivity taken as 6.5 to 15.0 by axis. In our DFT code's perturbation theory with r²SCAN a polar vibration is too near zero in frequency to fix the permittivity, and that vibration is taken as real and very soft. Of three sites it is on the one that is lowest at a charge of +2, by 0.13 and 0.14 eV in PBEsol. Its other charges were started only there, and on another site its levels may differ. Of the four sites that Se has, only three were calculated.", "Aligned by the mean electrostatic potential, HSE06's valence-band top lies 0.19 eV below r²SCAN+rVV10's, and its conduction-band bottom 0.20 eV above r²SCAN+rVV10's, whose gap is 1.05 eV with the supercell's settings. These values leave out spin–orbit coupling, which narrows the ground state's gap by 0.07 eV. Unless it is said below, a deep level stays put while those edges move, so its depth changes by that edge's shift.", "At a charge of 0, its 3 nearest Mo (at first 2.53 Å away) move about 0.05 Å inwards. At a charge of −1, with one unpaired electron and 75% of the atoms' spin on two Mo, its 3 nearest Mo (at first 2.53 Å away) move by under 0.05 Å on average.", "These energies put the crystal 1 meV per atom above its competing phases of other formulas, which is within the functional's error, so it is taken as level with them, which narrows the chemical potentials' range or fixes them.", "At a charge of −1 the defect can capture a hole from the valence-band top, which frees 0.89 eV. The atoms then move, by 1.3 amu^½ Å in mass-weighted distance, and give 0.07 eV to phonons, so the emission peaks at 0.82 eV. They relax too little within the cell for the phonons' energy to be told from noise, but by a classical estimate the band is 0.14 eV wide at half its height at 300 K. As it came, that energy is 24 meV, for a Huang–Rhys factor of 3.0, which is only for information. The two states' parabolas cross 2.4 eV up, which is the classical barrier to capture without light. Any error in HSE06's gap passes into these energies. With so little relaxation the barrier can't be told from noise either. In our tests in GaN, this method's emission peaks were 0.15 to 0.9 eV too low.", "At a charge of −2, where it isn't stable, the last carriers may be the band's own, which only so small a cell holds near the defect.", "The remaining notes are on the crystal's structure and ground state.", "At its size, the gap in r²SCAN+rVV10 is typically 20 to 40% too narrow, by our tests, and can be under half the real one."]}, "run_times": {"this_property": ["Our DFT code, r²SCAN single point, 2 runs (12 atoms): 10 s (49 k-points) and 24 s (242 k-points) on 4 vCPUs (AMD EPYC).", "Our DFT code, r²SCAN single point with band energies, 3 runs (12 atoms): from 12 s (49 k-points, bands at 18 k-points) to 25 s (49 k-points, bands at 47 k-points) on 4 vCPUs (AMD EPYC), summing to 49 s.", "Our DFT code, HSE06 single point with band energies (12 atoms, 64 k-points, bands at 3 k-points): 56 s on 16 vCPUs (AMD EPYC).", "Our DFT code, r²SCAN DFPT Γ-point phonons, permittivity and Born charges with their ground state (12 atoms, 200 k-points, 200-point k-mesh for the density and further k-points of its own for the field's response): 2.0 min on 16 vCPUs (AMD EPYC).", "pydefect, finite-size charge corrections, 12 runs: 2 to 4 s each on 4 vCPUs (AMD EPYC), summing to 35 s.", "Its runs, timed or not, include those on the perfect crystal, and any on an element, but not those behind its hull of competing phases."]}}